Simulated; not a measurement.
{"formula": "CsFeCr2O8", "space_group": "P-3", "property": "magnetic ordering temperature, exchange couplings and magnons", "method": {"name": "r²SCAN+U (U = 2.5 eV on Fe and 1 eV on Cr) fit to collinear orders' energies, with a classical Monte Carlo", "program": "The DFT code and UppASD 6.0.2", "known_error": "On oxides and fluorides with a U it was mostly too low, and came within a quarter of the measured ordering temperature for 7 of 9 in our first test but only 1 of 11 in a second, where it gave 0.1 to 2 times the measured one, and it was far too high for a ferromagnetic iodide."}, "notes": ["These values belong to the calculated collinear order, which may well not be the real one, and another order would have others.", "The couplings are from the energies of collinear orders, with the relaxed crystal held. 6 runs were made, in cells of up to 24 atoms. The k-meshes have 24 to 36 points.", "The model leaves out anisotropy, which can hold a collinear order against a small gain.", "The Curie–Weiss temperature is much rougher than an ordering temperature, and can have the wrong sign where couplings compete.", "A coupling's neighbours are the number of such pairs that an atom of its first site has, on average.", "With the same couplings, quantum spins S would have mean-field and Curie–Weiss temperatures (S + 1)/S times as large as these classical ones.", "With a U the couplings and magnons may still be too strong. Classical spins order too low, which can hide that in the temperature.", "The remaining notes are on the crystal's structure and ground state.", "In our tests on oxides, the gap in r²SCAN with a U missed measured ones by 0.5 eV on average, and was about as often too wide as too narrow.", "r²SCAN+U can choose the wrong magnetic order, or give one to a crystal that really has none."], "caution": "Some of these results are doubtful; see the notes after them.", "structure": {"cell": {"a": 5.31, "c": 8.208}, "sites": [["Cs", "1a", 0, 0, 0], ["Fe", "1b", 0, 0, 0.5], ["Cr", "2d", "1/3", "2/3", 0.2945], ["O", "2d", "1/3", "2/3", 0.0994], ["O", "6g", 0.0898, 0.3375, 0.3572]], "relaxed_in": "r²SCAN+U (U = 2.5 eV on Fe and 1 eV on Cr)", "starting_structure": "a calculated one from the Alexandria database"}, "values": {"neel_temperature_K": null, "mean_field_temperature_K": null, "curie_weiss_temperature_K": -22, "model_keeps_the_order": false, "magnon_bandwidth_meV": null, "mean_spins_with_what_they_induce_μB": {"Fe": 5.0}, "chief_couplings": [{"pair": "Fe–Fe", "distance_Å": 5.31, "neighbours": 6, "spins": "67% opposed", "J_meV": -0.96}, {"pair": "Fe–Fe", "distance_Å": 8.21, "neighbours": 2, "spins": "opposed", "J_meV": 0.0}]}, "ground_state": {"method": "r²SCAN+U", "program": "dft", "energy_above_hull_meV_per_atom": 0, "magnetic_order": "antiferromagnetic"}, "notes_on_the_results": {"notes": ["They are fitted to E = −Σ J e·e over pairs of unit vectors, so a positive J favours parallel spins. There are 2 couplings, out to 8.2 Å, which take in those of longer bonds. The fit misses the energies by 0.00 meV per spin, where those energies span 3.8 meV per spin.", "All of one atom's couplings add up to: Fe +1.92 meV. In such a sum each counts as positive where it favours this order. In the model, parallel spins lie 3.8 meV per spin above this order, with the structure held.", "Cooled in UppASD, the model ends in a spiral or canted state, 0.48 meV per spin below this order. That gain is 33.2% of the cooled state's energy. In that state the Fe–Fe pairs at 5.31 Å that are parallel in this order have a mean cosine of −0.50, and the Fe–Fe pairs at 5.31 Å that are opposed in this order have a mean cosine of −0.50.", "In a classical Monte Carlo (UppASD) the cooled state orders at 3.7 K, against 11 K in mean field. Since that state isn't the collinear order that was calculated, neither of its temperatures is given as a value. In one direction its order has next to no stiffness, since its layers or chains are hardly coupled or since couplings cancel, and a lone layer or chain of such spins never quite orders. So the Monte Carlo's figure is only an estimate: the temperature at which the order spreads across the finite sample that was simulated, or across one of its layers. Whether and where the real crystal orders would depend on its anisotropy and on quantum fluctuations, which are left out."]}, "run_times": {"this_property": ["r²SCAN+U single point, 6 runs (24 atoms, spin-polarised): from 7 s (24 k-points) to 25 s (36 k-points) on 16 vCPUs, summing to 80 s.", "UppASD, classical Heisenberg Monte Carlo temperature scan with the model's ground state (2 spins and 8 couplings per cell, supercells of some thousands of spins): 31 s on 16 vCPUs (AMD EPYC).", "Together these used 30 vCPU-minutes."]}}